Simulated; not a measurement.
{"formula": "RbI", "space_group": "Fm-3m", "property": "sound speeds, the Debye temperature, and rough estimates of the thermal conductivity", "method": {"name": "Christoffel's equation for sound, starting from the crystal as relaxed in PBEsol", "program": "dft", "run_in": "PBEsol", "by_quantity": ["Debye temperature, longitudinal speed of sound, transverse speed of sound: PBEsol, from the elastic constants"], "in_general": "The elastic constants, from strained cells in the ground state's own method, give the speeds and the Debye temperature. Cahill's model gives the conductivity of a glass, and Slack's formula a rough one for the crystal, with no scattering calculated and the anharmonicity guessed from Poisson's ratio. In our test on 51 measured crystals, with r²SCAN's elastic constants, Slack's was typically off by a factor of 2.6, either way. The ground state's own program gives the stresses. Our own scripts fit the elastic constants to them, and apply the published formulas."}, "structure": {"cell": {"a": 7.293}, "sites": [["Rb", "4a", 0, 0, 0], ["I", "4b", 0.5, 0.5, 0.5]], "relaxed_in": "PBEsol", "starting_structure": "a measured one from the Crystallography Open Database"}, "values": {"longitudinal_sound_speed_of_a_polycrystal_in_km/s": 2.23, "shear_sound_speed_of_a_polycrystal_in_km/s": 1.21, "Debye_mean_of_the_sound_speeds_in_km/s": 1.27, "highest_sound_speed_in_any_direction_in_km/s": 2.75, "lowest_sound_speed_in_any_direction_in_km/s": 0.87, "acoustic_impedance_of_a_polycrystal_in_MRayl": 8.1, "Debye_temperature_from_the_elastic_constants_in_K": 103, "least_lattice_thermal_conductivity_at_300_K_by_Cahill's_model_in_W/(m_K)": 0.19, "lattice_thermal_conductivity_at_300_K_by_Slack's_formula_in_W/(m_K)": 0.9}, "notes_on_the_results": {"notes": ["Sound, from the elastic constants by the DFT code's PBEsol: in a polycrystal 2.23 km/s lengthwise and 1.21 in shear, from a bulk modulus of 11.1 GPa, a shear modulus of 5.3 GPa and a density of 3.64 g/cm³. Its acoustic impedance is 8.1 MRayl.", "The three waves' speeds in km/s are 2.75, 0.87 and 0.87 along a. Over all directions they range from 0.87 to 2.75.", "Debye temperature: 103 K, from a mean speed of 1.27 km/s, which is over the single crystal's directions and weights the slowest waves most.", "Cahill's model gives 0.19 W/(m K) at 300 K for the conductivity that its lattice would have as a glass, which is roughly the least that it could have.", "Slack's formula gives 0.93 W/(m K) at 300 K, for 2 atoms in the primitive cell and a Grüneisen parameter of 1.74, which is only guessed from Poisson's ratio, 0.29. No scattering of phonons was calculated."]}, "run_times": {"this_calculation": ["PBEsol relaxation in a fixed cell for the elastic constants, 2 runs (2 atoms, 6×6×6 k-mesh, 1 step): 3 s each on 4 vCPUs (Intel Xeon)."]}}